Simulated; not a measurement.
{"material": "amorphous Si₀.₈Sr₀.₂O₁.₈ on 3C-SiC", "family": "amorphous insulators on silicon, germanium and other cubic channels", "design": {"channel": "3C-SiC", "host": "Si", "guest": "Sr", "share": 0.2, "nitrogen": 0}, "what": "one periodic stack of amorphous Si₀.₈Sr₀.₂O₁.₈ and 3C-SiC(001), with two interfaces", "formula": "Sr6C60O74Si94", "method": "A stack is periodic, with two abrupt interfaces on 3C-SiC(001), and has no native oxide, interlayer, hydrogen or fixed charge. Both of the channel's faces end in Si. The insulator has just enough extra anions to take the electrons of the faces' cut bonds. The insulator was melted and quenched between the faces by the learned potential PET-MAD, with every mass set to 25 u, under restraints that keep the channel whole, its back bonds free of anions, the anions apart and the film unpolarised. Then r²SCAN relaxed it for up to about eight steps at one k-point, with the channel's inner planes held, and lined up the two sides by the potentials at their atoms. The insulator's edges are medians over 6 cells of the glass alone, which PET-MAD quenched and r²SCAN relaxed. They are from PBE0 with 1/ε∞ of exact exchange, in one snapshot of PET-MAD's zero-point and 300 K vibrations. The channel's edges are HSE06's at r²SCAN's lattice, with the valence edge raised as spin–orbit coupling raises r²SCAN's. The code is our DFT code, but for the channel's lattice and spin–orbit shift and the glass's ε∞, which are VASP's.", "check_against_measurements": {"summary": "This method failed its check, against internal photoemission from one group on 12 channels and photoemission from seven groups on silicon. Between channels, a change in the insulator's conduction edge over the channel's valence edge was 0.68 eV off (root mean square), where 0.5 was allowed and predicting no change gives 0.70. A change of insulator was 0.69 eV off for electrons, against 0.64, and 0.87 for holes, against 0.92. Without silica, both were about twice as far off as predicting no change. Against internal photoemission, the conduction edges of insulators other than silica lay 0.5 eV too low on silicon, on average, and 0.5 eV too high on germanium. Barriers for holes were 0.7 eV too high on average, and Al₂O₃'s and HfO₂'s on silicon 0.9 to 2.3 eV too high. Nine of the alloy channels weren't compared, SiGe among them. The channel's gap, which the barrier for electrons subtracts, is unchecked, as are the density, the permittivity and the bonds.", "properties": {}}, "caveats": ["The potential feels no long-range field, and it sets where the ions near the interface end up, and so the interface's dipole. Melting eight pairs again in r²SCAN moved their mean barriers by up to 0.7 eV, and the standard errors leave that out.", "A stack has a gap if r²SCAN gives it over 0.3 eV at its one k-point. The others are averaged in, and the mean is unsound if they are the majority.", "By our own rule, a cell is partly crystallised if its cations' strongest Bragg peak is over half a perfect crystal's. Glassy ones have 0.15 to 0.4 of it, and some lie between.", "The hybrid's gaps of these glasses can miss those of real films by about 2 eV either way. Silica's is 9.9 eV against a measured 8.9 (Afanas'ev and Stesmans, 2000)."], "against_photoemission": "This very pair wasn't compared. In the check's SiO₂ on 3C-SiC, the insulator's conduction edge over the channel's valence edge is within 0.1 eV of one group's measured value, and the barrier for holes is 1.09 eV above what follows from that group's gap of the insulator. This design may miss by another amount.", "this_stack": {"electron_barrier_ev": 3.252, "hole_barrier_ev": 2.721, "r2scan_gap_at_one_k_point_ev": 2.456}, "mean_of_all_stacks": {"electron_barrier_ev": 3.505, "hole_barrier_ev": 2.468, "percent_with_a_gap": 100.0}, "partly_crystallised": false, "strongest_bragg_peak_of_the_cations": 0.289, "mean_atom_of_the_channel_faces": {"bonds_to_insulator_anions": 2.05, "bonds_to_insulator_cations": 0.0, "bonds_along_the_face": 0.0, "share_with_under_four_bonds": 0.0}, "largest_force_left_ev_angstrom": 0.075, "quench_ps": 13.8, "structure_from_learned_potential": {"lattice_angstrom": [[8.708, 4.354, 0.0], [-4.354, 8.708, 0.0], [0.0, 0.0, 30.874]], "sites_fractional": [["Si", 0.0041, 1.0, 0.4216], ["Si", 0.2963, 0.0984, 0.4214], ["Si", 0.2238, 0.4152, 0.428], ["Si", 0.5082, 0.5034, 0.419], ["Si", 0.4359, 0.8168, 0.4222], ["Si", 0.7184, 0.904, 0.4186], ["Si", 0.582, 0.1937, 0.4193], ["Si", 0.8669, 0.2804, 0.4279], ["Si", 0.7851, 0.5948, 0.4182], ["Si", 0.0671, 0.6894, 0.4266], ["C", 0.2466, 0.2564, 0.3906], ["C", 0.3552, 0.9516, 0.3869], ["C", 0.454, 0.6569, 0.3876], ["C", 0.5468, 0.3494, 0.3856], ["C", 0.6499, 0.0494, 0.3856], ["C", 0.7515, 0.7494, 0.3845], ["C", 0.8458, 0.4389, 0.3897], ["C", 0.9457, 0.1507, 0.3891], ["C", 0.0514, 0.8453, 0.3893], ["C", 0.1491, 0.5515, 0.3913], ["Si", 0.0974, 0.2039, 0.3541], ["Si", 0.2021, 0.8968, 0.3533], ["Si", 0.2986, 0.6038, 0.3537], ["Si", 0.3957, 0.301, 0.3522], ["Si", 0.5009, 0.0002, 0.3509], ["Si", 0.6009, 0.7018, 0.3507], ["Si", 0.6988, 0.3964, 0.3517], ["Si", 0.8002, 0.1009, 0.3517], ["Si", 0.903, 0.7993, 0.3515], ["Si", 0.9998, 0.4955, 0.3543], ["C", 0.15, 0.05, 0.3173], ["C", 0.45, 0.15, 0.3173], ["C", 0.35, 0.45, 0.3173], ["C", 0.65, 0.55, 0.3173], ["C", 0.55, 0.85, 0.3173], ["C", 0.85, 0.95, 0.3173], ["C", 0.75, 0.25, 0.3173], ["C", 0.05, 0.35, 0.3173], ["C", 0.95, 0.65, 0.3173], ["C", 0.25, 0.75, 0.3173], ["Si", 0.0, 0.0, 0.2821], ["Si", 0.3, 0.1, 0.2821], ["Si", 0.2, 0.4, 0.2821], ["Si", 0.5, 0.5, 0.2821], ["Si", 0.4, 0.8, 0.2821], ["Si", 0.7, 0.9, 0.2821], ["Si", 0.6, 0.2, 0.2821], ["Si", 0.9, 0.3, 0.2821], ["Si", 0.8, 0.6, 0.2821], ["Si", 0.1, 0.7, 0.2821], ["C", 0.25, 0.25, 0.2468], ["C", 0.35, 0.95, 0.2468], ["C", 0.45, 0.65, 0.2468], ["C", 0.55, 0.35, 0.2468], ["C", 0.65, 0.05, 0.2468], ["C", 0.75, 0.75, 0.2468], ["C", 0.85, 0.45, 0.2468], ["C", 0.95, 0.15, 0.2468], ["C", 0.05, 0.85, 0.2468], ["C", 0.15, 0.55, 0.2468], ["Si", 0.1, 0.2, 0.2115], ["Si", 0.2, 0.9, 0.2115], ["Si", 0.3, 0.6, 0.2115], ["Si", 0.4, 0.3, 0.2115], ["Si", 0.5, 1.0, 0.2115], ["Si", 0.6, 0.7, 0.2115], ["Si", 0.7, 0.4, 0.2115], ["Si", 0.8, 0.1, 0.2115], ["Si", 0.9, 0.8, 0.2115], ["Si", 1.0, 0.5, 0.2115], ["C", 0.15, 0.05, 0.1763], ["C", 0.45, 0.15, 0.1763], ["C", 0.35, 0.45, 0.1763], ["C", 0.65, 0.55, 0.1763], ["C", 0.55, 0.85, 0.1763], ["C", 0.85, 0.95, 0.1763], ["C", 0.75, 0.25, 0.1763], ["C", 0.05, 0.35, 0.1763], ["C", 0.95, 0.65, 0.1763], ["C", 0.25, 0.75, 0.1763], ["Si", 0.0, 0.0, 0.141], ["Si", 0.3, 0.1, 0.141], ["Si", 0.2, 0.4, 0.141], ["Si", 0.5, 0.5, 0.141], ["Si", 0.4, 0.8, 0.141], ["Si", 0.7, 0.9, 0.141], ["Si", 0.6, 0.2, 0.141], ["Si", 0.9, 0.3, 0.141], ["Si", 0.8, 0.6, 0.141], ["Si", 0.1, 0.7, 0.141], ["C", 0.25, 0.25, 0.1058], ["C", 0.35, 0.95, 0.1058], ["C", 0.45, 0.65, 0.1058], ["C", 0.55, 0.35, 0.1058], ["C", 0.65, 0.05, 0.1058], ["C", 0.75, 0.75, 0.1058], ["C", 0.85, 0.45, 0.1058], ["C", 0.95, 0.15, 0.1058], ["C", 0.05, 0.85, 0.1058], ["C", 0.15, 0.55, 0.1058], ["Si", 0.0946, 0.1984, 0.0694], ["Si", 0.1977, 0.9008, 0.0702], ["Si", 0.3051, 0.602, 0.0695], ["Si", 0.4009, 0.3031, 0.0708], ["Si", 0.4991, 0.9985, 0.0698], ["Si", 0.5952, 0.7033, 0.069], ["Si", 0.7003, 0.4015, 0.0718], ["Si", 0.8035, 0.0976, 0.0685], ["Si", 0.8986, 0.8035, 0.0702], ["Si", 0.0008, 0.4991, 0.072], ["C", 0.1404, 0.0487, 0.0321], ["C", 0.4476, 0.1523, 0.0367], ["C", 0.3578, 0.4539, 0.0322], ["C", 0.6508, 0.5508, 0.0367], ["C", 0.541, 0.8508, 0.0302], ["C", 0.8458, 0.9469, 0.0312], ["C", 0.7536, 0.255, 0.0358], ["C", 0.0482, 0.3512, 0.0342], ["C", 0.955, 0.6492, 0.0387], ["C", 0.252, 0.7517, 0.0346], ["Si", 0.9984, 0.9609, 0.9943], ["Si", 0.2927, 0.1162, 0.0028], ["Si", 0.2017, 0.401, 0.0009], ["Si", 0.523, 0.482, 0.9969], ["Si", 0.3777, 0.8297, 0.9954], ["Si", 0.6835, 0.8969, 0.9892], ["Si", 0.6033, 0.1961, 0.0038], ["Si", 0.889, 0.3323, 0.9996], ["Si", 0.8024, 0.6133, 0.0056], ["Si", 0.105, 0.683, 0.0032], ["Si", 0.694, 0.3053, 0.7172], ["O", 0.1272, 0.7043, 0.4742], ["O", 0.4037, 0.862, 0.8253], ["O", 0.542, 0.0857, 0.6286], ["O", 0.8755, 0.0152, 0.7866], ["Si", 0.9233, 0.5835, 0.5689], ["O", 0.5344, 0.1994, 0.8639], ["O", 0.0644, 0.8161, 0.9749], ["O", 0.1208, 0.5501, 0.7349], ["O", 0.5208, 0.6398, 0.7903], ["Si", 0.3045, 0.4321, 0.8377], ["O", 0.7536, 0.3848, 0.6751], ["O", 0.0884, 0.8167, 0.7183], ["O", 0.0791, 0.0904, 0.8754], ["Sr", 0.231, 0.327, 0.7111], ["O", 0.5438, 0.7016, 0.876], ["O", 0.5735, 0.8332, 0.6042], ["O", 0.6534, 0.0659, 0.9757], ["O", 0.0107, 0.8738, 0.6036], ["O", 0.7534, 0.9804, 0.571], ["O", 0.8635, 0.5245, 0.614], ["O", 0.3616, 0.3135, 0.5716], ["Si", 0.5366, 0.7661, 0.8265], ["O", 0.2675, 0.8327, 0.6073], ["O", 0.6441, 0.4173, 0.8196], ["O", 0.3814, 0.4075, 0.7892], ["Sr", 0.5703, 0.6848, 0.5357], ["Si", 0.2121, 0.2536, 0.5883], ["Sr", 0.1957, 0.7585, 0.7883], ["Si", 0.254, 0.7542, 0.5034], ["O", 0.1896, 0.5455, 0.8315], ["Si", 0.9341, 0.0241, 0.8946], ["O", 0.3393, 0.985, 0.9727], ["Sr", 0.4165, 0.0206, 0.8899], ["O", 0.8189, 0.1404, 0.8847], ["O", 0.2474, 0.2562, 0.9748], ["Si", 0.8424, 0.2922, 0.9053], ["O", 0.8581, 0.9504, 0.4459], ["Si", 0.6363, 0.8014, 0.6517], ["O", 0.1505, 0.049, 0.4456], ["Si", 0.9356, 0.1559, 0.7652], ["O", 0.8942, 0.6119, 0.6959], ["O", 0.1448, 0.4171, 0.4739], ["Si", 0.8446, 0.8617, 0.5942], ["O", 0.5958, 0.1705, 0.5555], ["Si", 0.8462, 0.8721, 0.8147], ["O", 0.5983, 0.8604, 0.9397], ["Si", 0.5211, 0.3126, 0.5609], ["Si", 0.1254, 0.7454, 0.6088], ["O", 0.8292, 0.7244, 0.562], ["O", 0.3592, 0.0951, 0.694], ["O", 0.4418, 0.1459, 0.4463], ["O", 0.8459, 0.4804, 0.9775], ["Si", 0.0766, 0.2413, 0.853], ["Si", 0.2921, 0.947, 0.5681], ["O", 0.9246, 0.4795, 0.5281], ["Si", 0.7908, 0.5417, 0.6613], ["O", 0.4357, 0.4498, 0.8706], ["O", 0.9013, 0.2575, 0.9532], ["Si", 0.524, 0.7155, 0.9276], ["Sr", 0.1359, 0.0124, 0.6704], ["O", 0.4497, 0.964, 0.5523], ["O", 0.9161, 0.6418, 0.4455], ["O", 0.9433, 0.2721, 0.4746], ["O", 0.1503, 0.5426, 0.9757], ["O", 0.815, 0.2706, 0.7522], ["O", 0.8963, 0.894, 0.8656], ["O", 0.589, 0.4213, 0.7373], ["O", 0.3497, 0.8153, 0.4649], ["O", 0.6808, 0.8437, 0.8159], ["O", 0.6459, 0.5536, 0.4468], ["O", 0.771, 0.7484, 0.9776], ["O", 0.6496, 0.6357, 0.6601], ["O", 0.1718, 0.2931, 0.6361], ["O", 0.9749, 0.3529, 0.8773], ["O", 0.953, 0.0088, 0.9458], ["O", 0.2002, 0.893, 0.5283], ["O", 0.9349, 0.7456, 0.798], ["O", 0.37, 0.748, 0.9483], ["Si", 0.5854, 0.0137, 0.5825], ["O", 0.1031, 0.2892, 0.5489], ["O", 0.228, 0.0856, 0.5879], ["Si", 0.5769, 0.3539, 0.8658], ["O", 0.5607, 0.8968, 0.6878], ["O", 0.7973, 0.8481, 0.6448], ["O", 0.2349, 0.2845, 0.8512], ["Si", 0.5352, 0.4744, 0.784], ["Si", 0.031, 0.3648, 0.5086], ["O", 0.5958, 0.4494, 0.5531], ["O", 0.5858, 0.8543, 0.4466], ["O", 0.3375, 0.6522, 0.5318], ["Si", 0.0562, 0.664, 0.7023], ["O", 0.0438, 0.1491, 0.7269], ["O", 0.0147, 0.2435, 0.8042], ["O", 0.5512, 0.5737, 0.9534], ["O", 0.6193, 0.1639, 0.7052], ["O", 0.3761, 0.4588, 0.4472], ["Si", 0.5122, 0.0599, 0.6802], ["O", 0.7141, 0.2401, 0.4473], ["Sr", 0.9418, 0.5043, 0.799], ["O", 0.0814, 0.6365, 0.572], ["O", 0.5558, 0.3301, 0.9758], ["O", 0.1216, 0.6592, 0.6529], ["O", 0.708, 0.3848, 0.8983]]}, "structure_after_r2scan": {"lattice_angstrom": [[8.708, 4.354, 0.0], [-4.354, 8.708, 0.0], [0.0, 0.0, 30.874]], "sites_fractional": [["Si", 0.0044, 0.9997, 0.4219], ["Si", 0.2973, 0.0987, 0.4218], ["Si", 0.224, 0.4138, 0.4283], ["Si", 0.5084, 0.5037, 0.4189], ["Si", 0.4371, 0.814, 0.423], ["Si", 0.7189, 0.9049, 0.4188], ["Si", 0.5832, 0.1944, 0.4196], ["Si", 0.8681, 0.2795, 0.428], ["Si", 0.7863, 0.595, 0.4188], ["Si", 0.0683, 0.6884, 0.427], ["C", 0.2472, 0.2559, 0.3907], ["C", 0.355, 0.9497, 0.3882], ["C", 0.4549, 0.6568, 0.3876], ["C", 0.5472, 0.3495, 0.3859], ["C", 0.6503, 0.0501, 0.3858], ["C", 0.752, 0.7494, 0.385], ["C", 0.8461, 0.439, 0.3901], ["C", 0.9464, 0.1502, 0.3892], ["C", 0.0516, 0.8446, 0.3898], ["C", 0.149, 0.5506, 0.3917], ["Si", 0.0977, 0.2035, 0.3542], ["Si", 0.2021, 0.8965, 0.3537], ["Si", 0.299, 0.6034, 0.3539], ["Si", 0.3962, 0.3011, 0.3524], ["Si", 0.5009, 0.9998, 0.3514], ["Si", 0.6015, 0.7021, 0.3509], ["Si", 0.6993, 0.3963, 0.352], ["Si", 0.8003, 0.1012, 0.3519], ["Si", 0.9032, 0.7989, 0.3519], ["Si", 0.9997, 0.4957, 0.3545], ["C", 0.15, 0.05, 0.3173], ["C", 0.45, 0.15, 0.3173], ["C", 0.35, 0.45, 0.3173], ["C", 0.65, 0.55, 0.3173], ["C", 0.55, 0.85, 0.3173], ["C", 0.85, 0.95, 0.3173], ["C", 0.75, 0.25, 0.3173], ["C", 0.05, 0.35, 0.3173], ["C", 0.95, 0.65, 0.3173], ["C", 0.25, 0.75, 0.3173], ["Si", 0.0, 0.0, 0.2821], ["Si", 0.3, 0.1, 0.2821], ["Si", 0.2, 0.4, 0.2821], ["Si", 0.5, 0.5, 0.2821], ["Si", 0.4, 0.8, 0.2821], ["Si", 0.7, 0.9, 0.2821], ["Si", 0.6, 0.2, 0.2821], ["Si", 0.9, 0.3, 0.2821], ["Si", 0.8, 0.6, 0.2821], ["Si", 0.1, 0.7, 0.2821], ["C", 0.25, 0.25, 0.2468], ["C", 0.35, 0.95, 0.2468], ["C", 0.45, 0.65, 0.2468], ["C", 0.55, 0.35, 0.2468], ["C", 0.65, 0.05, 0.2468], ["C", 0.75, 0.75, 0.2468], ["C", 0.85, 0.45, 0.2468], ["C", 0.95, 0.15, 0.2468], ["C", 0.05, 0.85, 0.2468], ["C", 0.15, 0.55, 0.2468], ["Si", 0.1, 0.2, 0.2115], ["Si", 0.2, 0.9, 0.2115], ["Si", 0.3, 0.6, 0.2115], ["Si", 0.4, 0.3, 0.2115], ["Si", 0.5, 1.0, 0.2115], ["Si", 0.6, 0.7, 0.2115], ["Si", 0.7, 0.4, 0.2115], ["Si", 0.8, 0.1, 0.2115], ["Si", 0.9, 0.8, 0.2115], ["Si", 1.0, 0.5, 0.2115], ["C", 0.15, 0.05, 0.1763], ["C", 0.45, 0.15, 0.1763], ["C", 0.35, 0.45, 0.1763], ["C", 0.65, 0.55, 0.1763], ["C", 0.55, 0.85, 0.1763], ["C", 0.85, 0.95, 0.1763], ["C", 0.75, 0.25, 0.1763], ["C", 0.05, 0.35, 0.1763], ["C", 0.95, 0.65, 0.1763], ["C", 0.25, 0.75, 0.1763], ["Si", 0.0, 0.0, 0.141], ["Si", 0.3, 0.1, 0.141], ["Si", 0.2, 0.4, 0.141], ["Si", 0.5, 0.5, 0.141], ["Si", 0.4, 0.8, 0.141], ["Si", 0.7, 0.9, 0.141], ["Si", 0.6, 0.2, 0.141], ["Si", 0.9, 0.3, 0.141], ["Si", 0.8, 0.6, 0.141], ["Si", 0.1, 0.7, 0.141], ["C", 0.25, 0.25, 0.1058], ["C", 0.35, 0.95, 0.1058], ["C", 0.45, 0.65, 0.1058], ["C", 0.55, 0.35, 0.1058], ["C", 0.65, 0.05, 0.1058], ["C", 0.75, 0.75, 0.1058], ["C", 0.85, 0.45, 0.1058], ["C", 0.95, 0.15, 0.1058], ["C", 0.05, 0.85, 0.1058], ["C", 0.15, 0.55, 0.1058], ["Si", 0.0952, 0.1981, 0.0696], ["Si", 0.198, 0.9004, 0.0701], ["Si", 0.305, 0.6017, 0.0697], ["Si", 0.4013, 0.3026, 0.0708], ["Si", 0.499, 0.9979, 0.0698], ["Si", 0.5953, 0.7027, 0.0691], ["Si", 0.7008, 0.4008, 0.0719], ["Si", 0.8036, 0.0972, 0.0688], ["Si", 0.8989, 0.8025, 0.0704], ["Si", 0.0008, 0.4988, 0.0721], ["C", 0.1405, 0.0485, 0.0326], ["C", 0.4477, 0.1516, 0.037], ["C", 0.3578, 0.4536, 0.0328], ["C", 0.6507, 0.5498, 0.0373], ["C", 0.5403, 0.8498, 0.0305], ["C", 0.8458, 0.9464, 0.0322], ["C", 0.7542, 0.2538, 0.0361], ["C", 0.049, 0.3508, 0.035], ["C", 0.9549, 0.6484, 0.039], ["C", 0.2525, 0.7508, 0.0349], ["Si", 0.9981, 0.9606, 0.9959], ["Si", 0.2929, 0.1156, 0.0033], ["Si", 0.2018, 0.4008, 0.0017], ["Si", 0.5223, 0.4814, 0.9981], ["Si", 0.3782, 0.8284, 0.9956], ["Si", 0.6845, 0.8959, 0.9905], ["Si", 0.6034, 0.1956, 0.0044], ["Si", 0.8915, 0.3296, 0.0007], ["Si", 0.8025, 0.6105, 0.0063], ["Si", 0.1049, 0.6827, 0.0038], ["Si", 0.7017, 0.2878, 0.7223], ["O", 0.1307, 0.7012, 0.4747], ["O", 0.4187, 0.8575, 0.8259], ["O", 0.5537, 0.0671, 0.6335], ["O", 0.8894, 0.0009, 0.7898], ["Si", 0.9283, 0.5633, 0.5729], ["O", 0.5459, 0.1929, 0.8676], ["O", 0.0658, 0.8171, 0.9762], ["O", 0.134, 0.5338, 0.738], ["O", 0.518, 0.6269, 0.7922], ["Si", 0.3128, 0.4174, 0.8422], ["O", 0.7652, 0.3677, 0.6809], ["O", 0.1014, 0.7997, 0.721], ["O", 0.0799, 0.0763, 0.8776], ["Sr", 0.2359, 0.3101, 0.7118], ["O", 0.5524, 0.6948, 0.877], ["O", 0.5814, 0.8141, 0.6092], ["O", 0.6532, 0.0644, 0.9768], ["O", 0.0179, 0.8532, 0.6071], ["O", 0.7614, 0.9618, 0.5758], ["O", 0.8715, 0.5044, 0.6185], ["O", 0.3701, 0.2957, 0.5737], ["Si", 0.5468, 0.7555, 0.8271], ["O", 0.274, 0.816, 0.6098], ["O", 0.6507, 0.4131, 0.8235], ["O", 0.389, 0.3896, 0.7941], ["Sr", 0.5709, 0.6682, 0.5376], ["Si", 0.2183, 0.2374, 0.5889], ["Sr", 0.2159, 0.7408, 0.7902], ["Si", 0.2584, 0.7418, 0.5046], ["O", 0.1979, 0.5303, 0.8354], ["Si", 0.932, 0.0149, 0.8965], ["O", 0.3393, 0.9841, 0.9734], ["Sr", 0.4239, 0.0136, 0.8914], ["O", 0.8217, 0.1351, 0.8862], ["O", 0.2472, 0.2562, 0.9759], ["Si", 0.8507, 0.2857, 0.9068], ["O", 0.8583, 0.9509, 0.4462], ["Si", 0.6454, 0.7833, 0.6566], ["O", 0.1516, 0.0481, 0.4461], ["Si", 0.9464, 0.1413, 0.7676], ["O", 0.9062, 0.5949, 0.7001], ["O", 0.1485, 0.4103, 0.475], ["Si", 0.8514, 0.8415, 0.5984], ["O", 0.6049, 0.1533, 0.5607], ["Si", 0.8591, 0.8565, 0.817], ["O", 0.6013, 0.859, 0.9401], ["Si", 0.53, 0.2956, 0.5636], ["Si", 0.1335, 0.7259, 0.6115], ["O", 0.8329, 0.7036, 0.5668], ["O", 0.3674, 0.0775, 0.6976], ["O", 0.4426, 0.147, 0.4467], ["O", 0.8459, 0.4766, 0.9788], ["Si", 0.0857, 0.2269, 0.8552], ["Si", 0.2995, 0.9304, 0.5707], ["O", 0.93, 0.4605, 0.5321], ["Si", 0.801, 0.5238, 0.666], ["O", 0.4427, 0.44, 0.8752], ["O", 0.9138, 0.2557, 0.9543], ["Si", 0.5269, 0.7137, 0.9283], ["Sr", 0.1435, 0.9946, 0.6723], ["O", 0.4591, 0.946, 0.5568], ["O", 0.9172, 0.6408, 0.4466], ["O", 0.9457, 0.2664, 0.4747], ["O", 0.151, 0.5424, 0.9767], ["O", 0.8217, 0.2544, 0.7579], ["O", 0.8906, 0.8833, 0.8689], ["O", 0.5948, 0.4035, 0.7415], ["O", 0.3625, 0.7964, 0.4678], ["O", 0.6959, 0.8182, 0.814], ["O", 0.646, 0.5533, 0.4472], ["O", 0.7704, 0.7467, 0.9793], ["O", 0.6598, 0.6179, 0.6659], ["O", 0.1767, 0.2783, 0.6366], ["O", 0.9823, 0.3415, 0.8773], ["O", 0.9449, 0.0042, 0.9478], ["O", 0.2086, 0.8809, 0.5303], ["O", 0.9572, 0.7341, 0.8028], ["O", 0.3723, 0.7492, 0.9479], ["Si", 0.5942, 0.9957, 0.5872], ["O", 0.1134, 0.2714, 0.5483], ["O", 0.2356, 0.0691, 0.5905], ["Si", 0.5858, 0.3479, 0.8695], ["O", 0.5705, 0.8789, 0.693], ["O", 0.8062, 0.8297, 0.6492], ["O", 0.2443, 0.2698, 0.8571], ["Si", 0.5396, 0.4614, 0.7874], ["Si", 0.037, 0.352, 0.5094], ["O", 0.6034, 0.434, 0.5569], ["O", 0.5866, 0.8568, 0.4467], ["O", 0.3364, 0.6394, 0.5347], ["Si", 0.0685, 0.6468, 0.7053], ["O", 0.0472, 0.1352, 0.7274], ["O", 0.0349, 0.2274, 0.8051], ["O", 0.5498, 0.5731, 0.9548], ["O", 0.6281, 0.1461, 0.7101], ["O", 0.376, 0.4601, 0.4472], ["Si", 0.5215, 0.0418, 0.6849], ["O", 0.7152, 0.2406, 0.4477], ["Sr", 0.957, 0.4923, 0.8021], ["O", 0.0863, 0.6164, 0.5755], ["O", 0.5552, 0.3299, 0.9769], ["O", 0.1328, 0.6402, 0.6558], ["O", 0.7176, 0.3809, 0.9014]]}, "definitions": "The barrier for holes is the channel's valence edge less the insulator's, and that for electrons is the insulator's conduction edge less the channel's. By our own rule, the glass's valence edge passes over one filled level for every 20 anions, which in oxides usually puts it 0.2 to 0.7 eV under the highest, and with nitrogen can put it further. Its conduction edge passes over up to as many empty levels that are spread over fewer than ten atoms.", "run_times": ["r²SCAN and HSE06 on the channel's crystal in our DFT code (8 atoms): 9 s on 16 vCPUs (AMD EPYC).", "melt, quench and vibrations of the glass with PET-MAD, 6 runs (112 atoms): 2,653 to 2,902 s each on 4 vCPUs (AMD EPYC).", "r²SCAN relaxation of the glass in our DFT code, 6 runs (112 atoms): 242 to 534 s each on 16 vCPUs (AMD EPYC, Intel Xeon).", "levels of the glass in our DFT code, once with HSE06 and twice with dielectric-dependent PBE0, 6 runs (112 atoms): 227 to 497 s each on 16 vCPUs (AMD EPYC, Intel Xeon).", "melt and quench of the insulator on the channel with PET-MAD, 10 runs (234 atoms): 713 to 1,819 s each on 16 vCPUs (AMD EPYC, Intel Xeon).", "r²SCAN relaxation of the stack in our DFT code, 10 runs (234 atoms): 74 to 204 s each on 16 vCPUs (AMD EPYC, Intel Xeon)."]}